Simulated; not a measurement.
{"formula": "Pb2Bi2Se5", "space_group": "P-3m1", "property": "Bader charges", "method": {"name": "r²SCAN+rVV10, with Bader's analysis of the density", "program": "our DFT code", "known_error": "In our tests on over 100 crystals, our DFT code's and VASP's mean charges of an element differed by 0.01 e in the median, and by about 0.3 e at most, in perchlorates, where our DFT code's match a calculation with all the electrons."}, "notes": ["Sites are numbered by element in the order of the structure's list, and are given only where an element's atoms differ by 0.05 e or more.", "A Bader charge is not an oxidation state: in a salt it's usually smaller, and in an alloy it also counts how the atoms share the space.", "Our own script averages the atoms' charges, and gives any maximum of the density on a bond between two like atoms of a non-metal or metalloid to those atoms.", "The values leave out spin–orbit coupling.", "The remaining notes are on the crystal's structure and ground state.", "The ground state's two gaps alone don't show whether spin–orbit coupling has inverted the bands.", "Without spin–orbit coupling, the gap in r²SCAN+rVV10 of a compound of Pb, Bi or Po can be far wider than the real one, as it is in PbTe and Bi₂Te₃.", "With spin–orbit coupling a gap in r²SCAN+rVV10 is usually too narrow, unless the bands are inverted, so it needn't be nearer the real one than the gap without."], "values": {"mean_charges_e": {"Pb": 0.94, "Bi": 1.11, "Se": -0.82}, "charges_of_unlike_sites_e": {"Se1": -0.94, "Se2": -0.66, "Se3": -0.92}, "mean_basin_volumes_Å3": {"Pb": 25.2, "Bi": 24.7, "Se": 32.2}}, "structure": {"cell": {"a": 4.223, "c": 16.877}, "sites": [["Pb", "2d", "1/3", "2/3", 0.1089], ["Bi", "2c", 0, 0, 0.3298], ["Se", "1a", 0, 0, 0], ["Se", "2d", "1/3", "2/3", 0.4186], ["Se", "2d", "1/3", "2/3", 0.7833]], "relaxed_in": "r²SCAN+rVV10", "starting_structure": "a calculated one from the Materials Project"}, "ground_state": {"method": "r²SCAN+rVV10", "program": "our DFT code", "energy_above_hull_meV_per_atom": 3, "magnetic_order": "none"}, "run_times": {"this_property": ["Our DFT code, r²SCAN+rVV10 single point with Bader charges (9 atoms, 225 k-points): 21 s on 4 vCPUs (AMD EPYC)."]}}